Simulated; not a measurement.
{"formula": "KNa2GaI4", "space_group": "P2/m", "property": "electric field gradients and quadrupole couplings", "method": {"name": "r²SCAN+rVV10", "program": "dft", "known_error": "In our tests on 74 crystals, 83 quadrupole couplings of various elements lay typically 10% from the measured ones, and within 25% four times in five, though small ones can be far off."}, "notes": ["The gradients are for atoms at rest. Vzz is the tensor's principal value of largest size. A coupling is the size of eQVzz/h, for the isotope's tabulated quadrupole moment Q (Stone, IAEA, INDC(NDS)-0833, 2021). A site's number counts its element's sites in the structure's order.", "Spin–orbit coupling is left out, which can move the gradients at and beside I. In our tests it moved some heavy elements' by next to nothing, and Bi's in Bi₂Se₃ by over half.", "The remaining notes are on the crystal's structure and ground state.", "The gap of a halide in r²SCAN+rVV10 is typically 25 to 35% too narrow, by our tests."], "caution": "Some of these results are doubtful; see the notes after them.", "values": {"sites": {"K": {"Vzz_1e21_V_per_m2": -0.3, "asymmetry": 0.6, "isotope": "39K", "quadrupole_coupling_size_MHz": 0.443, "highest_NQR_line_MHz": 0.234}, "Na1": {"Vzz_1e21_V_per_m2": -0.083, "asymmetry": 0.92, "isotope": "23Na", "quadrupole_coupling_size_MHz": 0.208, "highest_NQR_line_MHz": 0.118}, "Na2": {"Vzz_1e21_V_per_m2": -0.063, "asymmetry": 0.75, "isotope": "23Na", "quadrupole_coupling_size_MHz": 0.158, "highest_NQR_line_MHz": 0.086}, "Ga": {"Vzz_1e21_V_per_m2": -0.3, "asymmetry": 0.52, "isotope": "69Ga", "quadrupole_coupling_size_MHz": 1.25, "highest_NQR_line_MHz": 0.654}, "I1": {"Vzz_1e21_V_per_m2": -7.57, "asymmetry": 0.24, "Vzz_axis": "along its bonds to K and Na", "isotope": "127I", "quadrupole_coupling_size_MHz": 126, "highest_NQR_line_MHz": 37.3}, "I2": {"Vzz_1e21_V_per_m2": 7.59, "asymmetry": 0.07, "Vzz_axis": "along its bonds to Ga and Na", "isotope": "127I", "quadrupole_coupling_size_MHz": 126, "highest_NQR_line_MHz": 37.8}}}, "structure": {"cell": {"a": 8.036, "b": 4.639, "c": 8.142, "beta": 109.2}, "sites": [["K", "1a", 0, 0, 0], ["Na", "1f", 0, 0.5, 0.5], ["Na", "1g", 0.5, 0, 0.5], ["Ga", "1e", 0.5, 0.5, 0], ["I", "2m", 0.2531, 0, 0.7362], ["I", "2n", 0.264, 0.5, 0.2696]], "relaxed_in": "r²SCAN+rVV10", "starting_structure": "a calculated one from the Alexandria database"}, "ground_state": {"method": "r²SCAN+rVV10", "program": "dft", "energy_above_hull_meV_per_atom": 61, "magnetic_order": "none"}, "notes_on_the_results": {"notes": ["By Löwdin's projections, I1's p orbital along the axis of Vzz holds 1.90 electrons, and the two across it 1.81 each on average; I2's p orbital along the axis of Vzz holds 1.82 electrons, and the two across it 1.91 each on average. These counts move charge from anions to cations, so they compare only between sites with like neighbours, and to about 0.03 electron. In our tests an imbalance of under 0.2 electron followed the gradient poorly.", "Where the asymmetry is near 1, Vzz's sign and axis say little."]}, "run_times": {"this_property": ["r²SCAN+rVV10 single point with electric field gradients (8 atoms, 140 k-points): 32 s on 4 vCPUs (Intel Xeon).", "r²SCAN+rVV10 single point (8 atoms, 140 k-points): 44 s on 4 vCPUs (Intel Xeon).", "Together these used 5.1 vCPU-minutes."]}}